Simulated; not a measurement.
{"formula": "ZrCuSi", "space_group": "Pnma", "property": "vacancy", "of": {"defect": "Cu vacancy", "charge": 0}, "method": {"name": "r²SCAN supercell, relaxed in a fixed cell", "program": "dft", "known_error": "In 25 pure metals the vacancy's energy was 0.3 eV from the measured one on average and up to 1.1 eV off; no alloy or metallic compound was checked, and of magnetic compounds only two oxides, whose O vacancies were 0.3 and 0.9 eV too high."}, "notes": ["It is in a supercell of 48 atoms that repeats every 9.7 Å.", "In the compound the chemical potential of Cu is at most its element's, and wherever it is lower, the vacancy costs less by as much."], "values": {"formation_energy_with_its_atom_put_in_its_element_eV": 1.36, "the_same_with_no_atom_moved_eV": 1.48, "element_as": "fcc Cu (space group Fm-3m)", "change_of_net_moment_muB": 0.0}, "structure": {"cell": {"a": 6.508, "b": 3.928, "c": 7.242}, "sites": [["Zr", "4c", 0.0079, 0.25, 0.196], ["Cu", "4c", 0.1728, 0.25, 0.5775], ["Si", "4c", 0.2807, 0.25, 0.9014]], "relaxed_in": "r²SCAN", "starting_structure": "a calculated one from the Materials Project"}, "ground_state": {"method": "r²SCAN", "program": "dft", "energy_above_hull_meV_per_atom": 0, "magnetic_order": "none"}, "notes_on_the_results": {"notes": ["Relaxing moves the nearest atoms: 4 Si by between 0.06 Å inwards and 0.06 Å outwards; 2 Zr by 0.09 Å inwards.", "A learned potential (PET-OMat) gave DFT its first guess, and found no other low minimum by pushing the atoms around this vacancy."]}, "run_times": {"this_property": ["The learned potential PET-OMat, relaxations of a supercell with a vacancy (47 atoms, 1 defect position): 28 s on 16 vCPUs (AMD EPYC).", "r²SCAN relaxation in a fixed cell, 2 runs (3×3×3 k-mesh, 4 steps): 30 s (47 atoms) and 38 s (48 atoms) on 16 vCPUs (AMD EPYC).", "r²SCAN single point, 5 runs: from 12 s (12 atoms, 864 k-points) to 2.5 min (47 atoms, 6×6×6 k-mesh) on 16 vCPUs (AMD EPYC), summing to 4.8 min.", "r²SCAN single point (12 atoms, 108 k-points): 13 s on 4 vCPUs (AMD EPYC).", "Together these used 1.7 vCPU-hours.", "Its runs, timed or not, include those on the perfect crystal, but not any shared ones behind its element's energy."]}}